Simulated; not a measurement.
{"formula": "Cs8Ga11Cl", "space_group": "R-3c", "property": "band gap under pressure", "method": {"name": "r²SCAN, from cells of slightly less and more volume with the shape and atoms relaxed, at 0 K", "program": "dft", "known_error": "In our tests of r²SCAN on nine mostly stiff crystals without moments, the gap's dE/d ln V was on average 1.0 eV from the measured one and its dE/dP 7 meV per GPa, though a soft crystal's error per GPa can be many times that."}, "notes": ["The remaining notes are on the crystal's structure and ground state.", "The gap in r²SCAN is typically 20 to 30% too narrow, by our tests."], "caution": "Some of these results are doubtful; see the notes after them.", "values": {"gap_slope_with_pressure_meV_per_GPa": -33.1, "gap_slope_with_log_volume_eV": 0.45, "least_direct_gap_slope_with_log_volume_eV": 0.02, "hydrostatic_bulk_modulus_GPa": 13.7}, "structure": {"cell": {"a": 10.023, "c": 50.718}, "sites": [["Cs", "12c", 0, 0, 0.0743], ["Cs", "36f", 0.0277, 0.4058, 0.3107], ["Ga", "12c", 0, 0, 0.2064], ["Ga", "18e", 0.1848, 0, 0.25], ["Ga", "36f", 0.0013, 0.2506, 0.7233], ["Cl", "6b", 0, 0, 0]], "relaxed_in": "r²SCAN", "starting_structure": "a calculated one from the Materials Project"}, "ground_state": {"method": "r²SCAN", "program": "dft", "energy_above_hull_meV_per_atom": 0, "band_gap_eV": 1.11, "magnetic_order": "none"}, "notes_on_the_results": {"notes": ["With 2% less and more volume (steps of 0.02 in ln V), and the shape and atoms relaxed, the pressure changes by +0.29 and −0.26 GPa, which is a bulk modulus of 13.7 GPa. Each 1% of volume changes a by 0.30% and c by 0.39%.", "The r²SCAN gap changes by −10 meV when squeezed and by +8 meV when stretched, so dE/d ln V is 0.45 eV and dE/dP is −33.1 meV per GPa.", "The least direct gap changes by −1 meV when squeezed and by −1 meV when stretched, so its dE/d ln V is 0.02 eV and its dE/dP is −1.5 meV per GPa. The two sides differ, so that slope is rough.", "A slope of under 1 eV in the volume is within the method's error, so even its sign is unsure."]}, "run_times": {"this_property": ["r²SCAN relaxation in a fixed cell, 5 runs (40 atoms, 32 k-points): from 19 s (1 step) to 49 s (3 steps) on 16 vCPUs (AMD EPYC), summing to 2.6 min.", "r²SCAN single point with band energies, 3 runs (40 atoms, 16 k-points, bands at 8 k-points): 12 to 17 s each on 16 vCPUs (AMD EPYC), summing to 45 s.", "Together these used 53 vCPU-minutes."]}}